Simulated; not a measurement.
{"formula": "Sc9GaAl2", "space_group": "P4/mmm", "property": "orbital make-up of the electronic states", "method": {"name": "r²SCAN, with Löwdin's projections of the states", "program": "our DFT code", "known_error": "In our tests on 61 crystals, our DFT code and VASP agreed within 0.05 eV on a centre and 1 point on a share nine times in ten, but another choice of orbitals often changes a share by 10 to 60% of itself, and typically moves a centre by 0.1 eV, or by 0.3 for an early metal's d and 0.7 for a metal's p."}, "notes": ["Our DFT code projects the states on free atoms' orbitals, made orthogonal by Löwdin's method, and our own script averages over energy, so counts and shares are approximate.", "A shell's centre is the mean energy of the middle 80% of its filled states, over all its element's atoms, and its marks are the means around their 10% and 90% points. Its count includes its share of the bonds, so a formally empty shell has one too.", "Energies are from the Fermi level, and states are counted down to −17 eV. A shell may have gaps between its marks, so its centre is a mean and needn't be a level. Weight in a distant band can pull a mark far out, and the centre too.", "Densities of states are of both spins, and are converged to about 5%, except beside narrow peaks and in dips. Those at the Fermi level are averaged over about 0.1 eV, so beside a steep edge they take in its tail.", "The rest of the states lies in shells that aren't named, such as most elements' outer s, or in no orbital, as between the atoms. Most metals' empty p shells aren't projected on, so their neighbours' counts and shares take in part of that weight.", "The d shell of Sc is wide enough to take in part of the neighbours' states, so its weight in the filled states and at the Fermi level can be too high.", "The remaining notes are on the crystal's structure and ground state.", "r²SCAN can give a metal moments that are too large, or that the real one lacks, and can choose the wrong order."], "values": {"filled_shells": {"Sc 3d": {"electrons_per_atom": 1.9, "centre_eV": -1.1, "lower_mark_eV": -3.1, "upper_mark_eV": -0.2}, "Ga 4s": {"electrons_per_atom": 1.3, "centre_eV": -6.37, "lower_mark_eV": -7.2, "upper_mark_eV": -4.2}, "Ga 4p": {"electrons_per_atom": 2.9, "centre_eV": -1.89, "lower_mark_eV": -3.5, "upper_mark_eV": -0.8}, "Al 3p": {"electrons_per_atom": 2.8, "centre_eV": -1.85, "lower_mark_eV": -3.5, "upper_mark_eV": -0.8}}, "states_at_the_fermi_level_per_eV_per_atom": 0.72, "mean_states_per_eV_per_atom_in_ranges_from_the_fermi_level": {"−1.5 to 0 eV": 0.99, "−0.3 to 0 eV": 0.96, "0 to 0.3 eV": 0.76, "0 to 1.5 eV": 1.1}, "shares_at_the_fermi_level_percent": {"Sc 3d": 82, "Al 3p": 4, "Ga 4p": 2, "the rest": 13}, "states_at_the_fermi_level_per_eV_per_atom_of_its_element": {"Sc 3d": 0.78, "Ga 4s": 0.003, "Ga 4p": 0.15, "Al 3p": 0.16}}, "structure": {"cell": {"a": 4.423, "c": 13.278}, "sites": [["Sc", "1a", 0, 0, 0], ["Sc", "2e", 0, 0.5, 0.5], ["Sc", "2g", 0, 0, 0.3318], ["Sc", "4i", 0, 0.5, 0.1646], ["Ga", "1c", 0.5, 0.5, 0], ["Al", "2h", 0.5, 0.5, 0.3324]], "relaxed_in": "r²SCAN", "starting_structure": "a calculated one from the Alexandria database"}, "ground_state": {"method": "r²SCAN", "program": "our DFT code", "energy_above_hull_meV_per_atom": 42, "magnetic_order": "ferromagnetic"}, "notes_on_the_results": {"notes": ["Within 1.5 eV of the Fermi level the density of states, per eV and atom and averaged over about 0.1 eV, is highest (1.76) at +0.95 eV. It stays above half of that from +0.33 to +1.48 eV. Within 1.5 eV of the Fermi level it is lowest (0.58) at the lower end of that range."]}, "run_times": {"this_property": ["Our DFT code, r²SCAN single point with density of states (12 atoms, 192 k-points, 1,125-point k-mesh for the density of states, spin-polarised): 38 s on 16 vCPUs (AMD EPYC)."]}}